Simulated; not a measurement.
{"subject": "Segregation of Si in place of Cu to the coincidence interface of Al-terminated θ-CuAl2(001) with Ta-terminated WC-type TaN(0001)", "series": ["Guests in place of Cu at the coincidence interface of Al-terminated θ-CuAl2(001) with Ta-terminated WC-type TaN(0001), in which the guest changes", "Si in place of Cu at the interfaces of CuAl2 (θ phase), in which the other material or the faces that meet changes"], "method": "Plane-wave PAW r²SCAN, at a cutoff of 510 eV, with no spin–orbit coupling, zero-point energy or entropy. The periodic cell has 198 sites and one guest for every 1.08 nm² of the interface, 8.5 Å from its images. Its size is fixed, and its second interface, whose atoms are held, is 13.0 Å away across the CuAl2. The learned potential PET-MAD proposed forms at the interface from 41 starts. r²SCAN relaxed 6 of those forms, mostly the likeliest to be lowest. The perfect crystal, in a cell of 96 sites, was searched likewise. Throughout, the perfect crystal included, the guest replaces one Cu atom. It may prefer another sort of site, which isn't compared here. A guest beside a vacancy wasn't tried, and a large one may lie lower there. Nor was it tried on the sites of the TaN or inside that, where it may lie lower. Relaxations ran to 0.015 eV/Å, looser than the program's default, on 4 k-points with a Gaussian smearing of 0.25 eV. Each energy is a single point on 22 k-points, at a smearing of 0.15 eV, with a search for lower electronic states, extrapolated to no smearing. In those the program solves a few k-points and interpolates to the rest, which isn't its default, and the search's trials take a coarser mesh. The other cells' meshes are about as dense. The other methods are such single points on r²SCAN's lowest structures, scaled to their own volume of CuAl2: PBEsol (480 eV, lengths × 1.0011) and RPBE (480 eV, lengths × 1.0199). Neighbours are an element's atoms up to 1.25 times as far as its nearest. A Bader charge is left out where the program warned that the basins are ill-defined. A segregation energy is a form's energy less that of the guest's lowest form in the perfect crystal, so a negative one means that the interface binds it. Whether the guest would dissolve or precipitate isn't tested.", "known_errors": "In our tests on 6 cases at interfaces, twice the area moved the lowest segregation energy by 0.04 eV on average (8% of the mean size, and at most 0.11 eV), and the change in the work of separation by 0.07 eV on average (8% of the mean size, and at most 0.18 eV). Harder searches on other potentials found a form over 0.05 eV lower, in the bulk or at the interface, in none of 20 random cases, and on the faces in 4 of 20. None of those tests had a compound wire or SiO2. ", "lab_check": "Too few measurements could be compared to pass or fail our segregation energies at interfaces. Against the only one, a loosely measured enthalpy at Al's interface with Al₂O₃, r²SCAN bound the guest too weakly, by 57% of the measured size.", "clean_interface": {"method": "r²SCAN", "surface_cells_of_wire_and_partner": [3, 15], "angle_between_their_shortest_lattice_vectors_deg": 15.0, "wire_strain_percent": 0, "partner_principal_strains_percent": [0.1, -3.7], "wire_thickness_A": 13.0, "partner_thickness_A": 11.0, "wire_atoms_in_a_full_layer": 18, "wire_atoms_added_at_the_interface": 3, "wires_outer_layers": [{"atoms": 15, "spacing_from_the_partners_first_layer_A": 2.29}], "pairs_across_the_interface": {"Al-N": {"shortest_A": 3.65}, "Al-Ta": {"shortest_A": 2.73, "within_3.49_A": {"pairs_per_nm2": 41.7, "mean_A": 2.83}}, "Cu-Ta": {"shortest_A": 4.0}}, "work_of_separation_J_m2": 4.26, "parted_face": "The faces keep the interface's own arrangement or number of atoms, so they aren't both perfect.", "work_of_adhesion_against_a_perfect_face_J_m2": 3.75, "work_of_parting_one_layer_within_the_wire_J_m2": 2.36, "found_by": "learned potentials' searches over translations and the number of the wire's formula units, with the lowest forms relaxed in r²SCAN. The orientation and termination were chosen, and the interface was kept sharp.", "antisites": "Unlike atoms of the wire have changed places beside the clean interface, so some may lie on the other element's sites. Sites here are named by their atoms in the clean cell. So a guest or vacancy in such an atom's place is really on the other sublattice, and its binding includes that antisite's removal, while the other element in its place restores the crystal's order."}, "in_the_perfect_crystal": [{"form": "in place of Cu", "r²SCAN": {"site_without_the_guest": {"neighbours": "2 Cu at a mean 2.40 Å and 8 Al at a mean 2.56 Å", "Voronoi_volume_A3": 12.1}, "guest_to_neighbours_A": {"Cu": [2.35, 2.36], "Al": [2.64, 2.64, 2.64, 2.64, 2.64, 2.64, 2.64, 2.64]}, "guest_Voronoi_volume_A3": 13.0, "largest_move_of_the_host_A": 0.09, "guest_Bader_charge_e": -2.14}}], "at_the_interface": [{"form": "in place of Cu, 3.4 Å from the plane (the roomiest site)", "such_places_per_nm2": 0.93, "r²SCAN": {"site_without_the_guest": {"neighbours": "7 Al at a mean 2.68 Å and 3 Cu at a mean 2.71 Å", "Voronoi_volume_A3": 14.5}, "guest_off_that_site_A": 0.31, "guest_to_neighbours_A": {"Cu": [2.36, 2.53], "Al": [2.53, 2.56, 2.59, 2.64, 2.73, 2.82]}, "guest_Voronoi_volume_A3": 15.1, "largest_move_of_the_host_A": 0.24, "guest_Bader_charge_e": -1.68, "segregation_energy_eV": -0.35}}, {"form": "in place of Cu, 3.0 Å from the plane (the tightest site)", "such_places_per_nm2": 0.93, "r²SCAN": {"site_without_the_guest": {"neighbours": "2 Cu at a mean 2.43 Å and 7 Al at a mean 2.50 Å", "Voronoi_volume_A3": 12.4}, "guest_to_neighbours_A": {"Cu": [2.24, 2.51], "Al": [2.48, 2.56, 2.58, 2.61, 2.67, 2.68, 2.79]}, "guest_Voronoi_volume_A3": 13.6, "largest_move_of_the_host_A": 0.47, "guest_Bader_charge_e": -1.98, "segregation_energy_eV": -0.2}}, {"form": "in place of Cu, 3.0 Å from the plane", "such_places_per_nm2": 0.93, "r²SCAN": {"site_without_the_guest": {"neighbours": "6 Al at a mean 2.54 Å and 3 Cu at a mean 2.46 Å", "Voronoi_volume_A3": 13.0}, "guest_to_neighbours_A": {"Cu": [2.27, 2.41, 2.5], "Al": [2.43, 2.56, 2.58, 2.66, 2.8, 2.81]}, "guest_Voronoi_volume_A3": 13.8, "largest_move_of_the_host_A": 0.32, "guest_Bader_charge_e": -1.74, "segregation_energy_eV": -0.2}}, {"form": "in place of Cu, 3.1 Å from the plane", "such_places_per_nm2": 0.93, "r²SCAN": {"site_without_the_guest": {"neighbours": "6 Al at a mean 2.58 Å and 3 Cu at a mean 2.49 Å", "Voronoi_volume_A3": 13.3}, "guest_to_neighbours_A": {"Cu": [2.35, 2.38, 2.47], "Al": [2.44, 2.47, 2.64, 2.68, 2.84]}, "guest_Voronoi_volume_A3": 14.0, "largest_move_of_the_host_A": 0.3, "guest_Bader_charge_e": -1.43, "segregation_energy_eV": -0.12}}, {"form": "in place of Cu, 2.9 Å from the plane", "such_places_per_nm2": 0.93, "r²SCAN": {"site_without_the_guest": {"neighbours": "7 Al at a mean 2.46 Å and 1 Cu at a mean 2.44 Å", "Voronoi_volume_A3": 12.9}, "guest_to_neighbours_A": {"Cu": [2.35], "Al": [2.47, 2.51, 2.54, 2.58, 2.61, 2.63, 2.7]}, "guest_Voronoi_volume_A3": 14.7, "largest_move_of_the_host_A": 0.4, "guest_Bader_charge_e": -2.55, "segregation_energy_eV": 0.34}}], "lowest_form": {"segregation_energy_eV": {"r²SCAN": -0.35, "PBEsol": -0.39, "RPBE": -0.33}, "agreement": "The methods agree on the sign. In r²SCAN, PBEsol and RPBE the interface binds the guest. They span 0.06 eV, or 15% of the largest."}, "cohesion": {"method": "The cell is parted between its two materials by 13 Å of vacuum, with a dipole correction, and relaxed. The change in the work of separation is the guest's energy on the faces less that in its lowest form at the interface (Rice and Wang's measure), so a positive one strengthens it and a negative one embrittles it. This is ideal brittle parting, with no plasticity, and it matters only as far as the guest gathers there. r²SCAN relaxed 5 of the potential's forms on the faces. The two materials stay joined at the cell's second interface.", "lab_check": "This sort missed its lab check, of the sign of a guest's effect on adhesion. With the guest in the lowest form that counted on either face, r²SCAN (in some cases r²SCAN+rVV10) had the right sign in 12 of 13 cases where it lowers a measured adhesion, and in 6 of 11 where it raises one (3 of 11 before we found values on oxides' faces unsound, and stopped counting them). With the guest kept on the wire's face those were 9 of 13 and 9 of 11. Most of the measurements are loose, and a bare face can be far more reactive than a real one.", "doubts": ["Some of these results are doubtful; see the notes after them."], "with_the_guest_on_the_face_of_the_wire": {"form": "in place of Cu, 3.6 Å beneath the outermost plane of the face of CuAl2", "r²SCAN": {"site_without_the_guest": {"neighbours": "7 Al at a mean 2.63 Å and 3 Cu at a mean 2.53 Å", "Voronoi_volume_A3": 13.4}, "guest_off_that_site_A": 0.6, "guest_to_neighbours_A": {"Cu": [2.43, 2.48, 2.5], "Al": [2.53, 2.66, 2.71, 2.82, 2.9, 2.94, 3.13]}, "guest_Voronoi_volume_A3": 14.9, "largest_move_of_the_host_A": 1.31, "change_in_work_function_eV": 0.07, "segregation_energy_eV": -0.72}}, "with_the_guest_on_the_face_of_the_other_material": "No form there counted, so there's no value, though that parting may be the easier one.", "notes_on_the_results": {"doubts": ["A form on the faces that relaxed about 0.5 eV lower isn't counted, since in it the host slid or rebuilt.", "A form that counts on the faces moves three or more of the host's atoms by over 0.6 Å in this narrow cell, so its energy may depend on the coverage. ", "In r²SCAN, on the faces, the cell without the guest is magnetic, which may be an artefact.", "The clean CuAl2 parts more easily within itself, so this isn't where the joint would break, and its own atoms may also gain by staying on the other face.", "So its faces are metastable, and the value of a guest that disturbs them is unsure by up to about 1.5 eV."]}}, "structure": {"about": "The lowest form at the interface, relaxed in r²SCAN, in Å, from the guest outwards. The interface is normal to z.", "cell": [[6.001, 6.001, 0.0], [-12.001, 6.001, 0.0], [-0.927, -0.064, 23.993]], "atoms": "Si 0.00 0.00 0.00; Cu 1.12 0.98 -1.83; Cu -1.86 -1.70 0.21; Al -2.33 0.58 -0.81; Al 2.05 -1.22 -0.93; Al -0.46 -1.35 2.16; Al 1.49 0.66 2.08; Al -0.24 2.69 -0.40; Al -1.19 1.50 2.07; Al 0.03 -3.11 -0.70; Al 0.16 -1.05 -3.24; Cu -1.93 -1.99 -2.09; Al -0.94 1.99 -3.01; Al 2.33 -2.13 2.08; Al 3.11 2.06 -0.69; Al -3.21 -0.56 2.05; Al 0.73 3.47 2.08; Al -2.77 0.07 -3.30; Cu 4.01 -1.92 0.34; Al 3.11 0.01 -3.20; Al -3.35 2.99 -0.23; Al -4.22 -1.39 -0.82; Cu 1.05 0.98 -4.33; Al 0.32 -4.05 2.16; Al -2.49 -3.29 2.05; Ta 1.17 -0.96 4.36; Cu -4.57 0.83 0.39; Ta -1.63 -0.14 4.36; Ta 0.37 1.85 4.38; Al 2.01 3.02 -3.11; Cu -1.84 4.07 -1.79; Al 4.38 -0.13 2.01; Al 2.05 -2.94 -3.27; Cu 4.12 -2.04 -2.09; Al 4.96 0.05 -0.93; Al -2.02 4.19 2.11; Al -4.05 2.30 2.20; Al 3.13 -4.05 -0.79; Cu -1.84 -1.94 -4.46; Cu -4.74 1.02 -1.97; Ta -0.86 -2.96 4.39; Cu 1.07 -4.92 -2.10; Ta 3.16 1.04 4.34; Ta -2.43 2.64 4.40; Al -3.95 3.14 -3.18; N -0.45 -1.34 5.84; N 1.56 0.65 5.83; Ta -3.65 -2.15 4.36; Ta 1.97 -3.76 4.38; Al 3.08 -4.89 2.08; Cu -1.89 4.02 -4.26; Al 0.14 3.07 -5.33; N -1.24 1.46 5.85; Ta 3.97 -1.75 4.39; Al 2.12 -0.96 -5.72; Cu -2.86 5.50 0.17; Ta -4.44 0.64 4.39; Al -2.61 1.83 -5.44; Al 5.06 1.99 -3.25; Al -0.71 -0.21 -6.31; Al 5.20 -3.01 2.11; Cu 4.07 -2.09 -4.49; Al 0.11 -2.99 -5.76; Al 3.12 1.97 -5.36; Al -6.18 0.23 2.09; Cu -4.87 1.05 -4.33; N 2.35 -2.14 5.84; N -3.25 -0.55 5.84; Al -5.85 -1.00 -3.17; Al -6.07 2.84 -0.62; Al -6.70 0.07 -0.74; Cu 1.18 -4.91 -4.50; Al -3.91 -1.00 -5.43; N 0.75 3.46 5.85; Cu 1.26 1.31 -6.74; Al 6.09 -0.98 -3.37; Cu 7.05 0.76 0.25; N -2.46 -3.35 5.84; N 0.35 -4.15 5.84; N 4.35 -0.14 5.83; Ta 5.97 0.24 4.37; Al 4.97 0.17 -5.48; Al 3.11 -5.99 -3.05; Ta 1.15 -0.95 7.28; N -4.05 2.26 5.84; Ta -1.64 -0.15 7.28; Cu -2.18 -2.21 -6.80; N -2.04 4.25 5.85; Ta 0.36 1.85 7.29; Al 7.22 -0.96 2.05; Cu 7.37 -1.24 -1.33; Ta -5.24 3.46 4.36; Ta -3.23 5.45 4.39; Al -6.96 1.87 -3.13; Ta -6.44 -1.35 4.38; Ta -0.85 -2.95 7.29; Al 2.99 -3.85 -6.24; Cu -1.93 3.88 -6.66; Ta 3.15 1.05 7.28; Ta -2.44 2.65 7.28; Cu -4.68 1.13 -6.70; N 3.15 -4.94 5.84; Cu 4.45 -1.75 -6.81; N 5.15 -2.94 5.83; Ta 1.95 -3.75 7.27; N -6.05 0.25 5.84; Ta -3.65 -2.15 7.28; Ta 3.95 -1.75 7.27; Ta -4.44 0.65 7.28; Ta -7.24 1.45 4.35; Al 1.32 -2.17 -8.32; Cu 0.69 0.15 -8.70; Al 6.21 -2.94 -5.48; Al -0.32 2.29 -8.51; N -0.45 -1.35 8.74; Al 3.05 -0.02 -8.33; Cu -1.00 -1.54 -8.71; N 1.55 0.65 8.74; N -1.25 1.45 8.74; Al -7.06 0.20 -5.49; Al -3.13 -0.53 -8.49; Al 2.42 2.71 -8.53; N 7.15 -0.94 5.84; N 2.35 -2.14 8.73; N -3.25 -0.55 8.74; Al -5.55 -1.30 -7.41; Al -3.15 2.32 -8.54; Ta 5.95 0.25 7.27; N 0.75 3.45 8.74; Ta -5.25 3.45 7.27; Ta -3.24 5.45 7.27; N 0.34 -4.14 8.73; N -2.45 -3.35 8.75; Cu 6.89 0.70 -6.82; N 4.35 -0.14 8.73; Ta -6.44 -1.35 7.29; Al 8.15 -1.00 -5.49; Cu 3.66 -2.65 -8.79; N -4.05 2.25 8.73; N -2.04 4.25 8.73; Cu -1.45 4.39 -8.89; Al 5.16 2.10 -8.33; Cu 1.80 -4.50 -8.78; Al 5.57 -0.44 -8.57; Ta 1.15 -0.95 10.20; Ta -1.65 -0.15 10.19; Cu -5.23 0.61 -8.88; Ta -7.25 1.45 7.27; Ta 0.36 1.85 10.20; N 3.15 -4.95 8.72; N 5.15 -2.95 8.72; N -6.05 0.25 8.73; Ta -0.85 -2.95 10.21; Ta 3.15 1.05 10.21; Ta -2.45 2.65 10.18; Al 6.14 -3.07 -8.43; Ta -0.76 -0.06 -10.89; Ta 1.95 -3.75 10.16; Ta -3.65 -2.16 10.20; Ta 3.95 -1.75 10.17; Ta 2.09 -0.91 -10.86; Ta -4.45 0.65 10.18; Ta 1.27 1.88 -10.91; Ta 0.08 -2.92 -10.85; N 7.15 -0.95 8.72; Ta -1.55 2.71 -10.94; Ta -2.71 -2.09 -10.90; Ta -3.53 0.72 -10.94; Al -7.73 0.88 -8.52; Ta 4.08 1.09 -10.81; N -0.46 -1.34 11.67; N -1.25 1.46 11.62; N 1.56 0.64 11.66; Ta 5.95 0.25 10.17; Al 8.21 -0.98 -8.43; Ta 2.89 -3.71 -10.97; Ta -5.25 3.45 10.17; Ta -3.25 5.45 10.17; N 2.36 -2.15 11.61; N -3.26 -0.55 11.62; Ta 4.90 -1.70 -10.93; Ta -6.45 -1.35 10.20; N 0.75 3.45 11.64; Ta -5.52 -1.31 -10.81; Ta -4.34 3.52 -10.87; N 0.35 -4.16 11.61; N -2.44 -3.36 11.66; N 4.35 -0.15 11.62; Ta -2.36 5.54 -10.95; N -4.07 2.27 11.60; N -2.04 4.26 11.64; Ta -7.25 1.45 10.16; Ta -6.37 1.54 -10.95; Ta 6.88 0.28 -10.93; N 3.15 -4.95 11.57; N 5.16 -2.94 11.60; N -6.06 0.24 11.64; N 7.15 -0.95 11.60"}, "run_times": ["relaxations with the learned potential PET-MAD, which propose the guest's sites, 3 runs (96 to 198 atoms): 124 to 289 s each on 16 vCPUs (AMD EPYC, Intel Xeon).", "r²SCAN relaxation, 2 runs (96 atoms): 94 to 141 s each on 8 vCPUs (AMD EPYC, Intel Xeon).", "r²SCAN single point, with a search for lower electronic states, in the DFT code, 2 runs (96 atoms): 359 to 544 s each on 8 vCPUs (AMD EPYC, Intel Xeon).", "PBEsol stresses of the perfect crystal, for its lattice, in the DFT code (6 atoms): 51 s on 16 vCPUs (AMD EPYC).", "PBEsol single point, with a search for lower electronic states, in the DFT code, 2 runs (96 atoms): 186 to 436 s each on 8 vCPUs (Intel Xeon).", "RPBE stresses of the perfect crystal, for its lattice, in the DFT code (6 atoms): 49 s on 16 vCPUs (AMD EPYC).", "RPBE single point, with a search for lower electronic states, in the DFT code, 2 runs (96 atoms): 235 to 282 s each on 8 vCPUs (AMD EPYC, Intel Xeon).", "r²SCAN relaxation, 6 runs (198 atoms): 16 to 50 s each on one H100.", "r²SCAN relaxation, 15 runs (198 atoms): 309 to 3,733 s each on 16 vCPUs (AMD EPYC, AMD EPYC 9755, Intel Xeon, Intel Xeon Platinum 8259CL).", "r²SCAN single point, with a search for lower electronic states, in the DFT code, 3 runs (198 atoms): 80 to 444 s each on one H100.", "r²SCAN single point, with a search for lower electronic states, in the DFT code, 4 runs (198 atoms): 1,662 to 4,019 s each on 16 vCPUs (Intel Xeon).", "r²SCAN single point, with a search for lower electronic states, in the DFT code, in which at least one calculation stopped for want of memory: 291 s on 16 vCPUs (Intel Xeon 6975P-C).", "r²SCAN single point, with a search for lower electronic states, in the DFT code (198 atoms): 1,150 s on 32 vCPUs (Intel Xeon).", "PBEsol single point, with a search for lower electronic states, in the DFT code, 4 runs (198 atoms): 33 to 80 s each on one H100.", "RPBE single point, with a search for lower electronic states, in the DFT code, 4 runs (198 atoms): 32 to 216 s each on one H100."]}